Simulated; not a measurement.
{"formula": "TaTe4", "space_group": "P4/mcc", "property": "core-level binding energy in X-ray photoemission", "of": {"line": "Ta 4f7/2"}, "method": {"name": "HSE06 without the valence electrons' spin–orbit coupling, with a core electron lifted to the Fermi level on one atom in a supercell of 40 atoms, and the valence electrons relaxed (ΔSCF)", "program": "dft", "known_error": "In our tests without moments, this calculation in HSE06 put 15 measured lines of elements past Ti too low by 0.4 to 2.8 eV, so only differences between one element's crystals should be set against measurements."}, "notes": ["By the DFT code's own estimate, its PAW data for the atom with the hole could move these energies by up to 0.25 eV.", "The energies are the calculation's own, with no measured line to set their scale. In the supercell, the DFT code's search for a lower state of the electrons was off. Satellites, vibrations and surfaces are left out.", "The remaining notes are on the crystal's structure and ground state.", "A real form can lie above another if it is made at high pressure or temperature. DFT can also misrank two forms, as r²SCAN puts rutile above anatase, and hcp Co above bcc."], "structure": {"cell": {"a": 6.551, "c": 6.859}, "sites": [["Ta", "2a", 0, 0, 0.25], ["Te", "8m", 0.1419, 0.3243, 0]], "relaxed_in": "r²SCAN+rVV10", "starting_structure": "a calculated one from the Materials Project"}, "values": {"binding_energy_from_the_fermi_level_eV": 23.33, "counted_from": "the Fermi level"}, "ground_state": {"method": "r²SCAN+rVV10", "program": "dft", "energy_above_hull_meV_per_atom": 17, "magnetic_order": "none"}, "notes_on_the_results": {"notes": ["The same calculation in plain r²SCAN gives 23.88 eV. Part of that difference is the core's own, and alike in all of the element's crystals.", "The remaining notes are on the crystal's structure and ground state.", "The crystal lies 17 meV per atom above another structure of this formula, one from the Materials Project in space group P4/ncc."]}, "run_times": {"this_property": ["HSE06 single point (10 atoms, 108 k-points): 37 s on 16 vCPUs (AMD EPYC).", "HSE06 ΔSCF core-level binding energy from a ground state and a spin-polarised core-hole run (40 atoms, 3×3×3 k-mesh): 40 min on 32 vCPUs (Intel Xeon).", "r²SCAN+rVV10 single point (10 atoms, 108 k-points): 11 s on 4 vCPUs (AMD EPYC).", "r²SCAN single point (10 atoms, 108 k-points): 11 s on 4 vCPUs (AMD EPYC).", "r²SCAN ΔSCF core-level binding energy from a ground state and a spin-polarised core-hole run (40 atoms, 3×3×3 k-mesh): 2.7 min on 16 vCPUs (AMD EPYC).", "Together these used 22 vCPU-hours."]}}